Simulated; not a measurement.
{"formula": "TlCuPuS3", "space_group": "Cmcm", "property": "band gap", "method": {"name": "HSE06, without phonons or spin–orbit coupling", "program": "dft", "known_error": "We have no test on such magnets, and in our tests on four magnetic dioxides of actinides HSE06 missed the measured gap by 0.3 eV on average."}, "notes": ["The least direct gap is taken within one spin.", "HSE06's band edges were sought on its k-mesh, at points where the ground state's bands lie at or near their edges, and where its own levels pointed to a narrower gap. So a place that symmetry doesn't fix is usually taken from those bands, and is only rough.", "Spin–orbit coupling, which is left out, splits a partly filled f shell, and may change this gap markedly.", "Coordinates of k are in the reciprocal axes of the conventional cell.", "The remaining notes are on the crystal's structure and ground state.", "A partly filled 5f shell has several states in r²SCAN, and a calculation can end in one that is up to 0.1 eV per atom above the lowest, with another gap and another ranking of the magnetic orders.", "r²SCAN puts the filled 5f levels of plutonium too high and the empty ones too low, so the real gap may be much wider than r²SCAN's.", "r²SCAN can choose the wrong magnetic order, or give one to a crystal that really has none."], "caution": "The crystal's structure or ground state is in some doubt; see the notes after the results.", "values": {"band_gap_eV": 0.98, "gap_type": "indirect", "valence_top_at": "Γ", "conduction_bottom_at": "near k = (0.33, 1, 0)", "least_direct_gap_eV": 1.5, "least_direct_gap_at": "near k = (0.17, 0.5, 0)", "band_gap_with_spin_orbit_eV": null}, "structure": {"cell": {"a": 3.986, "b": 13.914, "c": 10.329}, "sites": [["Tl", "4c", 0, 0.2558, 0.25], ["Cu", "4c", 0, 0.5366, 0.25], ["Pu", "4a", 0, 0, 0], ["S", "4c", 0, 0.9416, 0.25], ["S", "8f", 0, 0.3774, 0.5615]], "relaxed_in": "r²SCAN", "starting_structure": "a calculated one from the Open Quantum Materials Database"}, "ground_state": {"method": "r²SCAN", "program": "dft", "energy_above_hull_meV_per_atom": 0, "band_gap_eV": 0.28, "band_gap_with_spin_orbit_eV": 0.22, "magnetic_order": "ferromagnetic", "kind_of_order_is_decided_in_this_method": false}, "notes_on_the_results": {"notes": ["Both edges belong to the majority spin.", "HSE06 with spin–orbit coupling isn't set up here for magnets. The change that the coupling makes in r²SCAN would leave a gap of 0.92 eV, but what it does to this partly filled shell there needn't hold in HSE06.", "The remaining notes are on the crystal's structure and ground state.", "The ground state's moments on plutonium are the spins alone, without the orbital moments that spin–orbit coupling brings. The real moments on plutonium, and their order, may be quite different, or they may vanish.", "The magnetic order is undecided, since the lowest states are too close to rank with confidence."]}, "run_times": {"this_property": ["HSE06 single point with band energies, 2 runs (12 atoms, 24 k-points, bands at 5 k-points, spin-polarised): 5.9 to 7.8 min each on 16 vCPUs (AMD EPYC).", "PBEsol+U single point, 2 runs (12 atoms, 12 k-points, spin-polarised): 15 to 97 s each on 4 vCPUs (Intel Xeon).", "PBEsol+U search for the lowest filling of the orbitals (12 atoms, 12 k-points, spin-polarised, light settings): 1.7 min on 4 vCPUs (Intel Xeon).", "Together these used 3.9 vCPU-hours."]}}